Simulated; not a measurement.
{"formula": "Ba3Ti4O9", "space_group": "C2", "property": "band gap and magnetic moments under pressure", "method": {"name": "r²SCAN+U (U = 1.4 eV on Ti), from cells of slightly less and more volume with the shape and atoms relaxed, at 0 K", "program": "dft", "known_error": "In our tests of r²SCAN on nine mostly stiff crystals without moments, the gap's dE/d ln V was on average 1.0 eV from the measured one and its dE/dP 7 meV per GPa, though a soft crystal's error per GPa can be many times that, and those tests say nothing of a magnet's slopes."}, "notes": ["The remaining notes are on the crystal's structure and ground state.", "r²SCAN+U can choose the wrong magnetic order, or give one to a crystal that really has none.", "A U can give moments to a compound with one d electron that really has none, as it does the metal SrVO₃, and VO₂, whose ions really pair.", "With a U, an order of the d orbitals can distort a crystal far more than it really does."], "caution": "Some of these results are doubtful; see the notes after them.", "structure": {"cell": {"a": 9.868, "b": 5.655, "c": 8.401, "beta": 112.56}, "sites": [["Ba", "2a", 0, 0, 0], ["Ba", "4c", 0.0742, 0.5043, 0.731], ["Ti", "4c", 0.1588, 0.0116, 0.4824], ["Ti", "4c", 0.2198, 0.5019, 0.1551], ["O", "2a", 0, 0.5063, 0], ["O", "4c", 0.0576, 0.0009, 0.6664], ["O", "4c", 0.1999, 0.7495, 0.3267], ["O", "4c", 0.2056, 0.2644, 0.3409], ["O", "4c", 0.2495, 0.7617, 0.9952]], "relaxed_in": "r²SCAN+U (U = 1.4 eV on Ti)", "starting_structure": "a calculated one from the Open Quantum Materials Database"}, "values": {"gap_slope_with_pressure_meV_per_GPa": null, "gap_slope_with_log_volume_eV": null, "least_direct_gap_slope_with_log_volume_eV": null, "log_moment_slope_with_log_volume": 0.37, "hydrostatic_bulk_modulus_GPa": 132}, "ground_state": {"method": "r²SCAN+U", "program": "dft", "energy_above_hull_meV_per_atom": 57, "band_gap_eV": 0.9, "magnetic_order": "antiferromagnetic"}, "notes_on_the_results": {"notes": ["With 2% less and more volume (steps of 0.02 in ln V), and the shape and atoms relaxed, in the same magnetic order, the pressure changes by +2.76 and −2.52 GPa, which is a bulk modulus of 132 GPa. Each 1% of volume changes a by 0.37%, b by 0.30% and c by 0.33%, and the angles too.", "The r²SCAN+U gap changes by −25 meV when squeezed and by +36 meV when stretched. Those make no single slope. The squeezed side alone gives a dE/d ln V of 1.25 eV and the stretched side 1.80, and neither counts as a result.", "The least direct gap changes by −27 meV when squeezed and by +39 meV when stretched. Those make no single slope. The squeezed side alone gives a dE/d ln V of 1.36 eV and the stretched side 1.94, and neither counts as a result.", "The integral of the spin density's size, which is 0.25 μB per atom, changes by −0.76% when squeezed and by +0.72% when stretched, so d ln m/d ln V is 0.37.", "The remaining notes are on the crystal's structure and ground state.", "The crystal's relaxation began in space group R-3m with 16 atoms in the primitive cell, and didn't keep that symmetry.", "The lowest calculated mixture of competing phases rests on the fitted energy of Ti, with which that metal's compounds are usually off by 0.1 eV for each of its atoms, and seldom by over 0.3. Alloys and other metal-rich compounds of Ti are left out in r²SCAN+U, and one of them might lower the mixture."]}, "run_times": {"this_property": ["r²SCAN+U relaxation in a fixed cell, 7 runs (32 atoms, 100 k-points, spin-polarised): from 56 s (1 step) to 3.3 min (7 steps) on 16 vCPUs (AMD EPYC), summing to 17 min.", "r²SCAN+U single point with band energies, 3 runs (32 atoms, 100 k-points, spin-polarised): from 43 s (bands at 37 k-points) to 78 s (bands at 54 k-points) on 16 vCPUs (AMD EPYC), summing to 3.0 min.", "Together these used 5.3 vCPU-hours."]}}